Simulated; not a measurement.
{"title": "PH₃(g) → PH₂* + H*, at the two atoms of one dimer (bare Ga and bare As) on GaAs(001)-c(4×4)α", "sort": "dissociative adsorption", "process": "epitaxy on GaAs from the vapour, or its doping, pretreatment or contamination", "equation": "PH₃(g) → PH₂* + H*", "surface": "GaAs(001)-c(4×4)α: blocks of three Ga–As dimers on a whole layer of As. It is clean. The site is the two atoms of one dimer (Ga and As), which are bare. That dimer is the middle one of its block. In the equation, * marks a group on the surface.", "molecules": ["phosphine"], "series": [{"series": "dissociative adsorption, as the face changes (reaction: PH₃(g) → PH₂* + H*; crystal: GaAs; cover of the other sites: none)", "what_changes": "the face", "here": "(001)-c(4×4)α, at the two atoms of one dimer (bare Ga and bare As)"}, {"series": "dissociative adsorption, as the reaction changes (crystal: GaAs; face: (001)-c(4×4)α; cover of the other sites: none; at the two atoms of one dimer (bare Ga and bare As))", "what_changes": "the reaction", "here": "PH₃(g) → PH₂* + H*"}], "method": {"slab": "The slab has 8 atomic layers, and was built at the bulk's r²SCAN+rVV10 lattice constants. Its lowest two layers are held, as is the underside's ending of H on three dangling bonds in four. The top's reconstruction and cover were chosen, and weren't tested against others. For this record DFT relaxed all but the 28 held atoms of the slab's 74 (Ga₂₇As₃₅H₁₂), in a periodic cell of 11.30 by 11.30 Å at 90° (1.28 nm²) that is 27.5 Å high.", "dft": "Plane-wave PAW DFT in our DFT code, with a cutoff of 510 eV (around which the plane waves fade out), a 2×2 mesh of k-points shifted from Γ by 0.5 and 0.5 of a step, Gaussian smearing of 0.02 eV and a dipole correction. Each gas is one molecule in a box, at the same cutoff. Structures were converged on r²SCAN+rVV10's own forces, to 0.03 eV/Å unless a doubt says otherwise, by our optimiser, in which a learned potential only chooses the next point. Each energy is then a single point with a search for lower electronic states, magnetic ones included. The values in HSE06-D3(BJ), rev-vdW-DF2 and RPBE are such single points on r²SCAN+rVV10's structures, and not those methods' own minima or saddles. RPBE has no dispersion term, so can put a state that dispersion binds, as it does a large adsorbed molecule, far too high.", "search": "Paths were searched with the potential PET-MAD (PET-MAD-S 1.6, learned from r²SCAN without spin), with D3(BJ) added. From 2 choices of reacting atoms it relaxed 151 poses with the bonds half made, tried to climb from 24 of them to saddles, and drove the bonds from 10 other starts, and found 19 paths, repeats included. The choices were of these sorts: PH₂ goes to the Ga atom and H to the As atom; PH₂ goes to the As atom and H to the Ga atom. 3 of the lowest paths were then tried in DFT. The record gives one that runs downhill from the gas if there is one, and otherwise the lowest, preferring those without side reactions. Each saddle has a negative curvature in DFT, and was followed down on both sides. A lower path, or another reaction altogether, may exist. Any barrier between the gas and the path's start wasn't searched for in DFT.", "zero_point_terms": "They are harmonic, from the vibrations of 10 atoms at and around the reacting bonds, with all the others held. Each is for r²SCAN+rVV10's own states, and needn't suit a method whose value is between others.", "warnings": "The optimiser's points go through the program's interface for dynamics, which can warn of a trajectory's energy whenever the search jumps to an unrelated structure. A real change of electronic state at a given structure shows against its single point, and is then listed as a doubt."}, "known_errors": ["This sort of step missed our check against measurements. Against 3 measured activation energies of hydrides' and HCl's sticking on Si(001) and Ge(001), with zero-point terms added and the lowest of our mechanisms for each, r²SCAN+rVV10 was off by 0.33 eV on average (98% of their mean size), and too low in each. On the same structures the error was 0.26 eV (77%) in HSE06-D3(BJ), 0.21 eV (62%) in rev-vdW-DF2, 0.19 eV (57%) in RPBE. An apparent activation energy of sticking is only a rough measure of the saddle's energy from the gas.", "In 94 random steps of this kind, a second search with two to four times the tries found a path more than 0.1 eV lower, or one with no barrier, in 6, where barriers averaged 1.0 eV. Six slower ones hadn't ended, and neither search can find a mechanism that wasn't among its routes.", "On our structures, mostly of non-metals, VASP's single points repeated 133 of r²SCAN+rVV10's barriers to 0.008 eV on average (1% of their mean size), and 159 reaction energies to 0.012 eV (1%). A finer k-mesh moved such values by under 0.01 eV on average (under 1%), and by 0.17 eV at most.", "Energies are electronic ones, extrapolated to no smearing, with no zero-point, thermal or entropy terms and no spin–orbit coupling. They hold for this slab and coverage, and the slab's size wasn't varied for this case."], "reacting_bonds": {"site_and_mechanism": "PH₂ goes to the Ga atom and H to the As atom", "bonds_to_form": ["P75–Ga4", "H76–As6"], "bonds_to_break": ["P75–H76"]}, "outcome": "One saddle was found on the path.", "values": [{"quantity": "barrier", "definition": "The energy of the saddle less that of the path's start.", "eV": {"r²SCAN+rVV10": 1.35, "HSE06-D3(BJ)": 1.39, "rev-vdW-DF2": 1.32, "RPBE": 1.33}, "agreement": "The slab's 3 methods with dispersion span 0.07 eV, or 5% of r²SCAN+rVV10's value.", "zero_point_term_to_add_eV": {"r²SCAN+rVV10": -0.12}}, {"quantity": "saddle's energy from the gas", "definition": "The energy of the saddle less that of the reactants apart. It's negative where the saddle lies below the gas's level.", "eV": {"r²SCAN+rVV10": 0.55, "HSE06-D3(BJ)": 0.48, "rev-vdW-DF2": 0.68, "RPBE": 1.07}, "agreement": "The slab's 3 methods with dispersion agree on the sign, and span 0.20 eV, or 36% of r²SCAN+rVV10's value. RPBE, without dispersion, has the same sign as r²SCAN+rVV10.", "zero_point_term_to_add_eV": {"r²SCAN+rVV10": -0.04}}, {"quantity": "reverse barrier", "definition": "The energy of the saddle less that of the path's end.", "eV": {"r²SCAN+rVV10": 1.02, "HSE06-D3(BJ)": 1.07, "rev-vdW-DF2": 0.98, "RPBE": 1.06}, "agreement": "The slab's 3 methods with dispersion span 0.09 eV, or 9% of r²SCAN+rVV10's value.", "zero_point_term_to_add_eV": {"r²SCAN+rVV10": -0.07}}, {"quantity": "adsorption energy", "definition": "The energy of the path's start less that of the reactants apart. It's negative where the gas binds, before it reacts. Only places near the reacting sites were searched.", "eV": {"r²SCAN+rVV10": -0.8, "HSE06-D3(BJ)": -0.91, "rev-vdW-DF2": -0.63, "RPBE": -0.26}, "agreement": "The slab's 3 methods with dispersion agree on the sign, and span 0.28 eV, or 35% of r²SCAN+rVV10's value. RPBE, without dispersion, has the same sign as r²SCAN+rVV10.", "zero_point_term_to_add_eV": {"r²SCAN+rVV10": 0.08}}, {"quantity": "reaction energy", "definition": "The energy of the path's end less that of the reactants apart. It's negative where the step releases energy. The product is the minimum in which this path ends, and may not be the lowest.", "eV": {"r²SCAN+rVV10": -0.47, "HSE06-D3(BJ)": -0.59, "rev-vdW-DF2": -0.3, "RPBE": 0.01}, "agreement": "The slab's 3 methods with dispersion agree on the sign, and span 0.29 eV, or 62% of r²SCAN+rVV10's value.", "zero_point_term_to_add_eV": {"r²SCAN+rVV10": 0.03}}], "rate_constants": {"about": "log₁₀ of rates in s⁻¹ over one saddle at one site, by harmonic transition-state theory. Each takes its method's energies, and r²SCAN+rVV10's quantum vibrations of the atoms that the zero-point terms cover, with those under 50 cm⁻¹ raised to that. The spread is that of the methods with dispersion. It isn't the whole error, since tunnelling, other paths, anharmonic motion and the other atoms' entropy are left out. None is given where a barrier is too low for the theory, or from a molecule that the method binds by under 3kT. They haven't been checked against measurements, and aren't rates of growth or etching.", "tables": [{"of": "From the gas over the saddle. It's for a free site and an ideal gas at 1 Torr, and holds while adsorbed molecules mostly desorb again. None is given where they would mostly fill the site.", "rates": [{"celsius": 400, "log10_per_second": {"r²SCAN+rVV10": -1.7, "HSE06-D3(BJ)": -1.2, "rev-vdW-DF2": -2.7, "RPBE": -5.6}, "spread_in_decades": 1.5}, {"celsius": 550, "log10_per_second": {"r²SCAN+rVV10": -0.8, "HSE06-D3(BJ)": -0.5, "rev-vdW-DF2": -1.7, "RPBE": -4.0}, "spread_in_decades": 1.2}, {"celsius": 700, "log10_per_second": {"r²SCAN+rVV10": -0.3, "HSE06-D3(BJ)": 0.1, "rev-vdW-DF2": -1.0, "RPBE": -3.0}, "spread_in_decades": 1.1}]}, {"of": "From the path's start over the saddle. The molecule can desorb instead, so this doesn't rank gases by how readily they react.", "rates": [{"celsius": 400, "log10_per_second": {"r²SCAN+rVV10": 3.0, "HSE06-D3(BJ)": 2.7, "rev-vdW-DF2": 3.3, "RPBE": 3.2}, "spread_in_decades": 0.6}, {"celsius": 550, "log10_per_second": {"r²SCAN+rVV10": 4.7, "HSE06-D3(BJ)": 4.5, "rev-vdW-DF2": 4.9, "RPBE": null}, "spread_in_decades": 0.4}, {"celsius": 700, "log10_per_second": {"r²SCAN+rVV10": 5.9, "HSE06-D3(BJ)": 5.7, "rev-vdW-DF2": 6.1, "RPBE": null}, "spread_in_decades": 0.4}]}, {"of": "Backwards from the path's end over the saddle.", "rates": [{"celsius": 400, "log10_per_second": {"r²SCAN+rVV10": 5.2, "HSE06-D3(BJ)": 4.8, "rev-vdW-DF2": 5.5, "RPBE": 4.9}, "spread_in_decades": 0.7}, {"celsius": 550, "log10_per_second": {"r²SCAN+rVV10": 6.5, "HSE06-D3(BJ)": 6.2, "rev-vdW-DF2": 6.8, "RPBE": 6.3}, "spread_in_decades": 0.6}, {"celsius": 700, "log10_per_second": {"r²SCAN+rVV10": 7.4, "HSE06-D3(BJ)": 7.2, "rev-vdW-DF2": 7.6, "RPBE": 7.2}, "spread_in_decades": 0.4}]}]}, "states": {"about": "All of these are r²SCAN+rVV10's, unless a key names another method. An atom's number is its place in the cell, and a bonded neighbour is any atom within about 1.3 times the sum of the covalent radii, which at a saddle can be a mere contact. Energies count from the surface before the step, with any arriving gas far away. An imaginary wavenumber is from DFT's curvature along a direction that the optimiser's model gave, so its size is a lower limit. Stiff vibrations are the harmonic ones above 1300 cm⁻¹, of the atoms around the reacting bonds alone. Bader's charges are left out where their basins were doubtful, and on a slab with covalent bonds between like atoms, where their signs can mislead. Löwdin's are on another scale, and are too positive by the electrons that their orbitals miss, as their mean shows. A slab's gap and edges are those of the whole thin slab at its k-points, surface states and underside included, so they aren't the material's own. Those points omit Γ, so they can overstate even the slab's gap, and serve only to compare states. Where a molecule has no bound empty level, its LUMO is a state of its box. The dipole is the whole cell's, and is positive where its positive end is on top.", "in_order": [{"state": "the surface before the step", "is": "a minimum", "bonded_neighbours_Å": {"Ga4": "As10 2.40, As11 2.40, As6 2.47", "As6": "Ga4 2.47, As12 2.50, As14 2.51"}, "loewdin_charges_e": {"Ga4": 0.25, "As6": 0.02, "mean of all atoms": 0.03}, "gap_eV": {"r²SCAN+rVV10": 1.15, "HSE06-D3(BJ)": 1.59}, "band_edges_from_the_vacuum_eV": {"r²SCAN+rVV10": {"highest_filled": -4.95, "lowest_empty": -3.79}, "HSE06-D3(BJ)": {"highest_filled": -5.14, "lowest_empty": -3.54}}, "dipole_e_Å": -0.17}, {"state": "the arriving gas", "is": "a molecule of PH₃", "lengths_Å": {"P75–H76": 1.42}, "stiff_vibrations_per_cm": [2395, 2403, 2405], "bonded_neighbours_Å": {"P75": "H76 1.42, H77 1.42, H78 1.42", "H76": "P75 1.42"}, "loewdin_charges_e": {"P75": 0.06, "H76": 0.04, "mean of all atoms": 0.05}, "homo_lumo_gap_eV": {"r²SCAN+rVV10": 6.77, "HSE06-D3(BJ)": 6.92}}, {"state": "the path's start", "is": "a minimum", "energy_eV": -0.8, "lengths_Å": {"P75–Ga4": 2.48, "H76–As6": 4.66, "P75–H76": 1.41}, "stiff_vibrations_per_cm": [2429, 2451, 2457], "bonded_neighbours_Å": {"Ga4": "As11 2.43, As10 2.43, As6 2.49, P75 2.48", "As6": "Ga4 2.49, As12 2.50, As14 2.50", "P75": "H77 1.41, H78 1.41, H76 1.41, Ga4 2.48", "H76": "P75 1.41"}, "loewdin_charges_e": {"Ga4": 0.08, "As6": -0.01, "P75": 0.37, "H76": 0.07, "mean of all atoms": 0.03}, "gap_eV": {"r²SCAN+rVV10": 1.15, "HSE06-D3(BJ)": 1.59}, "dipole_e_Å": 0.36}, {"state": "the saddle", "is": "a saddle", "energy_eV": 0.55, "lengths_Å": {"P75–Ga4": 2.37, "H76–As6": 1.78, "P75–H76": 1.79}, "angles_deg": {"H76–P75–Ga4": 82, "P75–H76–As6": 121}, "imaginary_wavenumber_per_cm": 850, "stiff_vibrations_per_cm": [2355, 2443], "bonded_neighbours_Å": {"Ga4": "P75 2.37, As10 2.42, As11 2.42, As6 2.52", "As6": "H76 1.78, As12 2.47, As14 2.48, Ga4 2.52", "P75": "H78 1.41, H77 1.42, H76 1.79, Ga4 2.37", "H76": "As6 1.78, P75 1.79"}, "loewdin_charges_e": {"Ga4": 0.11, "As6": 0.04, "P75": 0.09, "H76": 0.07, "mean of all atoms": 0.03}, "gap_eV": {"r²SCAN+rVV10": 1.04, "HSE06-D3(BJ)": 1.48}, "dipole_e_Å": 0.08}, {"state": "the path's end", "is": "a minimum", "energy_eV": -0.47, "lengths_Å": {"P75–Ga4": 2.32, "H76–As6": 1.51, "P75–H76": 3.98}, "stiff_vibrations_per_cm": [2168, 2367, 2376], "bonded_neighbours_Å": {"Ga4": "P75 2.32, As10 2.45, As11 2.45, As6 2.62", "As6": "H76 1.51, As14 2.47, As12 2.47, Ga4 2.62", "P75": "H77 1.42, H78 1.42, Ga4 2.32", "H76": "As6 1.51"}, "loewdin_charges_e": {"Ga4": 0.15, "As6": 0.21, "P75": -0.04, "H76": 0.06, "mean of all atoms": 0.03}, "gap_eV": {"r²SCAN+rVV10": 1.04, "HSE06-D3(BJ)": 1.5}, "dipole_e_Å": -0.18}]}, "structures": {"about": "Positions in Å of the reacting groups and the atoms that hold them, with the vacuum along +z. The slab is periodic in its plane, so two bonded atoms may be printed a cell apart. The minima and saddles are r²SCAN+rVV10's.", "the path's start": "Ga4 6.44 6.44 16.39; As6 8.18 8.18 16.79; As10 7.14 4.33 15.40; As11 4.33 7.14 15.41; As12 9.84 7.10 15.26; As14 7.10 9.84 15.26; P75 5.52 5.50 18.49; H76 6.33 4.79 19.41; H77 4.56 4.51 18.19; H78 4.78 6.30 19.39", "the saddle": "Ga4 6.31 6.30 16.54; As6 8.09 8.09 16.51; As10 7.13 4.31 15.44; As11 4.32 7.13 15.44; As12 9.93 7.04 15.23; As14 7.05 9.94 15.23; P75 6.68 6.62 18.86; H76 7.98 7.69 18.23; H77 6.30 5.63 19.79; H78 5.75 7.63 19.19", "the path's end": "Ga4 6.20 6.19 16.76; As6 8.03 8.03 16.45; As10 7.12 4.36 15.43; As11 4.36 7.12 15.44; As12 9.93 7.05 15.21; As14 7.05 9.93 15.21; P75 6.11 5.89 19.06; H76 8.64 8.64 17.70; H77 4.91 5.13 18.98; H78 5.41 7.11 19.28"}, "run_times": ["relaxations with the learned potential PET-MAD and D3(BJ) (74 atoms): 33 s on 8 vCPUs (Intel Xeon).", "search for the step's paths with the learned potential PET-MAD and D3(BJ) (78 atoms): 1,705 s on 16 vCPUs (AMD EPYC).", "r²SCAN+rVV10 relaxation in our DFT code, with the learned potential PET-MAD choosing the steps, 4 runs (74 to 78 atoms): 62 to 217 s each on 16 vCPUs (AMD EPYC, Intel Xeon).", "r²SCAN+rVV10 single point in our DFT code, with a search for lower electronic states, 7 runs (74 to 78 atoms): 134 to 472 s each on 16 vCPUs (AMD EPYC, Intel Xeon).", "r²SCAN+rVV10 relaxation of a molecule in our DFT code, with the learned potential PET-MAD choosing the steps, 2 runs (4 atoms): 12 to 22 s each on 8 vCPUs (AMD EPYC).", "r²SCAN+rVV10 single point of a molecule in our DFT code, with a search for lower electronic states (4 atoms): 16 s on 8 vCPUs (AMD EPYC).", "r²SCAN+rVV10 search for saddles and their ends in our DFT code, with the learned potential PET-MAD choosing the steps (78 atoms): 2,065 s on 16 vCPUs (Intel Xeon).", "rev-vdW-DF2 single point of a molecule in our DFT code, with a search for lower electronic states (4 atoms): 9 s on 8 vCPUs (AMD EPYC).", "RPBE single point of a molecule in our DFT code, with a search for lower electronic states (4 atoms): 6 s on 8 vCPUs (AMD EPYC).", "HSE06-D3(BJ) single point of a molecule in our DFT code, with a search for lower electronic states (4 atoms): 10 s on 8 vCPUs (AMD EPYC).", "rev-vdW-DF2 single point in our DFT code, with a search for lower electronic states (74 atoms): 117 s on 16 vCPUs (AMD EPYC).", "RPBE single point in our DFT code, with a search for lower electronic states (74 atoms): 122 s on 16 vCPUs (AMD EPYC).", "HSE06-D3(BJ) single point in our DFT code, with a search for lower electronic states (74 atoms): 1,035 s on 16 vCPUs (Intel Xeon).", "rev-vdW-DF2 single points on 3 structures in our DFT code, with a search for lower electronic states (78 atoms): 824 s on 16 vCPUs (Intel Xeon).", "RPBE single points on 3 structures in our DFT code, with a search for lower electronic states (78 atoms): 1,406 s on 16 vCPUs (Intel Xeon).", "HSE06-D3(BJ) single points on 3 structures in our DFT code, with a search for lower electronic states (78 atoms): 104 s on one H100.", "r²SCAN+rVV10 force constants by finite differences in our DFT code, 4 runs (74 to 78 atoms): 551 to 2,659 s each on 16 vCPUs (AMD EPYC, Intel Xeon).", "r²SCAN+rVV10 force constants by finite differences in our DFT code (4 atoms): 36 s on 8 vCPUs (AMD EPYC)."]}